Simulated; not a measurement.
{"formula": "K2AgSb3O9", "space_group": "Pn-3", "property": "point defect", "of": {"defect": "Sr on Ag's site"}, "method": {"name": "r²SCAN supercell at one k-point, searched from several starting structures in PBEsol, corrected for its size, and set against HSE06's band edges", "program": "VASP 6.6.1, with our DFT code for the band edges and the permittivity, and pydefect 0.10.1 for the correction"}, "notes": ["Charges from +1 to −1 were calculated, in a supercell of 60 atoms whose images lie 9.5 Å apart. There, at one mean-value k-point, away from Γ, VASP relaxed nine defect structures with PBEsol, and then, with r²SCAN, the best at each charge that the defect held. A relaxation stops, often at its first step in the second functional, once it is predicted to gain under 4 meV more in the first or 8 meV in the second, and that gain is counted. One that runs out of steps may have up to 50 meV left. The size correction (after Kumagai and Oba) uses a static permittivity of 9.4.", "The remaining notes are on the crystal's structure and ground state.", "r²SCAN puts Cu's and Ag's filled d levels too high, so such a compound's gap is typically 0.8 to 1.5 eV too narrow, and can close.", "With spin–orbit coupling a gap in r²SCAN is usually too narrow, so it needn't be nearer the real one than the gap without."], "caution": "Some of these results are doubtful; see the notes after them.", "values": {"host_band_gap_eV": 2.92, "stable_charges": [1, 0], "transition_levels": [{"charges": "+1/0", "above_valence_band_eV": 2.86, "below_conduction_band_eV": 0.05, "kind": "shallow donor"}], "formation_energy_with_fermi_level_at_valence_band_top_eV": {"+1": -0.71, "0": 2.15}, "formation_energy_with_fermi_level_in_mid_gap_eV": 0.74, "growth_for_these_energies": {"favours_the_defect": "most", "chemical_potentials_from_elements_at_0_K_eV": {"Sr": -7.1, "Ag": 0.0}, "in_equilibrium_with": ["elemental Ag", "solid KSbO₃ from the Materials Project", "solid SrSb₂O₆ from the Materials Project"]}}, "structure": {"origin_choice": 2, "cell": {"a": 9.528}, "sites": [["K", "8e", 0.3976, 0.3976, 0.3976], ["Ag", "4b", 0, 0, 0], ["Sb", "12g", 0.0912, 0.75, 0.25], ["O", "12f", 0.612, 0.25, 0.25], ["O", "24h", 0.0393, 0.0897, 0.7506]], "relaxed_in": "r²SCAN", "starting_structure": "a guess, made by putting other elements into another crystal's structure, and relaxing or resizing it with learned potentials"}, "ground_state": {"method": "r²SCAN", "program": "our DFT code", "energy_above_hull_meV_per_atom": 0, "magnetic_order": "none"}, "notes_on_the_results": {"notes": ["Aligned by the mean electrostatic potential, HSE06's valence-band top lies 0.93 eV below r²SCAN's, and its conduction-band bottom 0.31 eV above r²SCAN's, whose gap is 1.67 eV with the supercell's settings. These values leave out spin–orbit coupling, which narrows the ground state's gap by 0.10 eV. Unless it is said below, a deep level stays put while those edges move, so its depth changes by that edge's shift.", "The level (+1/0) is shallow: no deeper state of its electron was found by a search that began in PBEsol, and a hydrogen-like model with a calculated band mass of 0.35 free-electron masses binds it by roughly 0.054 eV.", "At a charge of +1, it has 6 O at 2.54 Å, where Ag had 6 O at 2.55 Å.", "At a charge of −1 the extra electrons spread widely from each of the search's usual starting structures that settled in PBEsol, whose conduction band lies too low. So three distorted starting structures were relaxed again at a k-point where that band lies 1.23 eV higher. None gave a settled structure with those electrons localised in the gap. A DX centre isn't ruled out.", "O₂ is taken as no richer than at 1000 K and 1 bar, and all else is at 0 K. With the Fermi level less than 0.71 eV above the valence-band top its energy is below zero, so it would form until it had pushed the Fermi level back.", "Only the nearest neighbours are listed, so longer bonds may be left out. HSE06 often makes so wide a gap too narrow, by a few tenths of an eV or, in the widest, by over 2 eV, so levels may lie further from one edge or both than is given, and one just inside the true gap may be missed. The edges' error also passes into the formation energies of charged states, and of those with a shallow or localised carrier.", "The remaining notes are on the crystal's structure and ground state.", "The ground state's band edges weren't searched for again with spin–orbit coupling, so its gap with that may be too wide."], "on_the_method": {"known_error": "Twenty donors' levels were 0.15 eV from measured ones on average, but the seven deeper than 0.1 eV were 0.4 off and the worst 1.4; formation energies were 0.5 eV off for Schottky and Frenkel pairs, nearly all in halides, and a like calculation of neutral oxygen vacancies was 0.8 eV off."}}, "run_times": {"this_property": ["Our DFT code, r²SCAN single point (60 atoms, 3×3×3 k-mesh): 11 s on 16 vCPUs (Intel Xeon).", "Our DFT code, HSE06 single point (60 atoms, 2×2×2 k-mesh): 3.0 min on 32 vCPUs (Intel Xeon).", "Our DFT code, r²SCAN single point with band energies (60 atoms, 3×3×3 k-mesh, bands at 4 k-points): 13 s on 16 vCPUs (Intel Xeon).", "Our DFT code, r²SCAN DFPT Γ-point phonons, permittivity and Born charges with their ground state (60 atoms, 3×3×3 k-mesh, further k-points of its own for the field's response): 6.6 min on 16 vCPUs (Intel Xeon).", "pydefect, finite-size charge corrections, 9 runs: 2 s each on 4 vCPUs (Intel Xeon), summing to 18 s.", "Its runs, timed or not, include those on the perfect crystal, and any on an element, but not those behind its hull of competing phases."]}}